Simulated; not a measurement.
{"formula": "ZnS", "space_group": "F-43m", "property": "point defect", "of": {"defect": "H on S's site"}, "method": {"name": "DD-RSH-CAM supercell at one k-point, with the atoms relaxed from where r²SCAN left them after a search in PBEsol, and corrected for its size, with r²SCAN's changes of energy in a larger supercell of 128 atoms", "program": "VASP 6.6.1, with our DFT code for the band gap and the permittivities, and pydefect 0.10.1 for the correction", "known_error": "This sort of defect wasn't checked systematically, but donors' levels deeper than 0.1 eV were 0.4 eV from measured ones on average, and anion vacancies' 0.2 eV; those tests had no larger supercell and no relaxation in the hybrid. This method failed a later check on impurities of many sorts, though it would have passed without the cases in Ge. It missed 6 of 24 measured levels, and we allowed at most a fifth. With each missed one put at a band edge, it was off by 19% of the gap on average, and a guess of mid-gap by 28%. That leaves out 82 more, which it hadn't settled or hadn't been run for. Of the 17 in hosts other than Ge it missed 3, and was off by 14%, against that guess's 25%."}, "notes": ["Only the nearest neighbours are listed, so longer bonds may be left out.", "The remaining notes are on the crystal's structure and ground state.", "The gap in r²SCAN is typically 20 to 30% too narrow, by our tests."], "structure": {"cell": {"a": 5.39}, "sites": [["Zn", "4a", 0, 0, 0], ["S", "4c", 0.25, 0.25, 0.25]], "relaxed_in": "r²SCAN", "starting_structure": "a measured one from the Crystallography Open Database"}, "values": {"host_band_gap_eV": 4.09, "stable_charges": [1, -1], "transition_levels": [{"charges": "+1/-1", "above_valence_band_eV": 3.06, "below_conduction_band_eV": 1.02}]}, "ground_state": {"method": "r²SCAN", "program": "our DFT code", "energy_above_hull_meV_per_atom": 0, "magnetic_order": "none"}, "notes_on_the_results": {"notes": ["Charges from +1 to −3 were calculated, in a supercell of 54 atoms whose images lie 11.4 Å apart. There, at one mean-value k-point, away from Γ, VASP relaxed 20 defect structures with PBEsol, and then, with r²SCAN, the best at each charge that the defect held. A relaxation stops, often at its first step in the second functional, once it is predicted to gain under 4 meV more in the first or 8 meV in the second, and that gain is counted. One that runs out of steps may have up to 50 meV left. The size correction (after Kumagai and Oba) uses a static permittivity of 8.5.", "VASP then relaxed the perfect cell and six of the defect's structures in DD-RSH-CAM, on the same lattice. The perfect cell's atoms hardly moved. The valence-band top is the perfect cell's highest level, moved by r²SCAN's step from its k-point to the true top, and the gap of 4.1 eV is DD-RSH-CAM's by our DFT code. DD-RSH-CAM's share of exact exchange falls from 100% at short range to 18% at long range, which is the inverse of the crystal's electronic permittivity, and is half way between at 0.4 Å.", "With r²SCAN, VASP also relaxed the states that are stable or nearly so in a larger supercell, of 128 atoms whose images lie 15.2 Å apart, and corrected them likewise. That changed their energies by 0.00 eV at +1, −0.01 eV at 0 and −0.02 eV at −1. DD-RSH-CAM wasn't run in that cell, and its energies at those charges are given the same changes.", "As the Fermi level rises through the gap, the defect's charge goes from +1 to −1. (+1/−1) lies 3.06 eV above the valence-band top and 1.02 eV below the conduction-band bottom. It takes more than one electron at once (negative U), and there the charge 0 lies 0.28 eV higher.", "Counting from the valence-band top, the study from r²SCAN's energies, in HSE06's gap of 3.4 eV, has (+1/−1) at 2.47 eV. That puts (+1/−1) 0.90 eV below HSE06's conduction-band bottom.", "At a charge of +1, it has 2 Zn at 1.83 Å, where S had 4 Zn at 2.33 Å (of which 2 Zn are now 3.21 Å away), and lies 0.6 Å off the site. At a charge of −1, it has 2 Zn at 1.68 to 1.73 Å, where S had 4 Zn at 2.33 Å (of which 2 Zn are now 2.88 to 2.97 Å away), and lies 1.3 Å off the site, and 2 Zn atoms have moved 0.6 to 0.7 Å towards the defect's site.", "At a charge of −3 it can rearrange, but the best such structure that was found misses being stable by 0.79 eV where it comes nearest: it has 2 Zn at 1.73 Å, where S had 4 Zn at 2.33 Å (of which 2 Zn are now 3.11 Å away), and lies 1.8 Å off the site, and 2 Zn atoms have moved 0.8 to 0.9 Å towards the defect's site.", "The defect's own relaxation in DD-RSH-CAM gained 0.02 eV at +1, 0.02 eV at 0, 0.02 eV at −1, 0.03 eV at −2 and 0.09 eV at −3.", "The following capture's numbers are only for information, and aren't settled, since one of its two states isn't counted as stable. At a charge of −1 the defect can capture a hole from the valence-band top, which frees 2.78 eV. The atoms then move, by 5.2 amu^½ Å in mass-weighted distance, and give 0.91 eV to phonons, so the emission peaks at 1.87 eV. Of that relaxation, 0.13 eV is the correction for the cell's size, mostly for the ions' polarisation beyond it. The motion and its forces are only those within the cell. By the forces that set off that motion, the phonons' mean energy is 47 meV, and so the Huang–Rhys factor is 19. That makes the band 0.49 eV wide at half its height in the cold, and 0.57 eV at 300 K. The two states' parabolas cross 0.96 eV up, which is the classical barrier to capture without light. Any error in DD-RSH-CAM's gap passes into these energies. This capture is at the level (0/−1), 2.78 eV above the valence-band top and 1.31 eV below the conduction-band bottom. That isn't among the levels above, since the state at a charge of 0 misses being stable by 0.28 eV where it comes nearest. In that state, with one unpaired electron and 50% of the atoms' spin on two Zn, it has 2 Zn at 1.76 to 1.79 Å, where S had 4 Zn at 2.33 Å (of which 2 Zn are now 2.87 Å away), and lies 0.9 Å off the site.", "The functionals r²SCAN, HSE06 and DD-RSH-CAM agree that this defect can turn positive (a donor level) or negative (an acceptor level), and that it is stable at a charge of +1 and −1. A level counts here however deep it is, and needn't dope the crystal. The one level that can be compared is (+1/−1): r²SCAN, HSE06 and DD-RSH-CAM put it 74%, 76% and 75% of the way up their gaps, and differ by 2% of the gap. These results aren't independent: each hybrid starts from r²SCAN's structures and spins and tries no other charge, and r²SCAN takes HSE06's band edges.", "Across a series of dopants on S's site in this crystal, r²SCAN, HSE06 and DD-RSH-CAM mostly agree on the trend of the levels that all three give as values. Among 5 dopants, 12 pairs of those levels have the same charges and lie at least 5% of the gap apart in some functional, and all three put 11 of these pairs in the same order. That leaves out any level that one of them doesn't settle, on which they may agree less."]}, "run_times": {"this_property": ["Our DFT code, r²SCAN DFPT permittivity and Born charges with their ground state (2 atoms, 7×7×7 k-mesh, further k-points of its own for the field's response): 6 s on 4 vCPUs (AMD EPYC).", "Our DFT code, RPA@r²SCAN dielectric matrix at one q-point with its ground state (2 atoms, 2×2×2 k-mesh, 351 empty bands, 150 eV screening cutoff): 2 s on 4 vCPUs (AMD EPYC).", "Our DFT code, DD-RSH-CAM single point (2 atoms, 6×6×6 k-mesh): 6 s on 16 vCPUs (AMD EPYC).", "Our DFT code, r²SCAN single point (2 atoms, 6×6×6 k-mesh): 4 s on 4 vCPUs (AMD EPYC).", "Our DFT code, HSE06 single point (2 atoms, 6×6×6 k-mesh): 4 s on 16 vCPUs (AMD EPYC).", "Our DFT code, r²SCAN single point with band energies (2 atoms, 432 k-points, bands at 4 k-points): 3 s on 4 vCPUs (AMD EPYC).", "Our DFT code, r²SCAN DFPT Γ-point phonons, permittivity and Born charges with their ground state (2 atoms, 7×7×7 k-mesh, further k-points of its own for the field's response): 7 s on 4 vCPUs (AMD EPYC).", "pydefect, finite-size charge corrections, 33 runs: 1 to 4 s each on 4 vCPUs (AMD EPYC), summing to 72 s.", "Its runs, timed or not, include those on the perfect crystal, and the semilocal search for the defect's structures."]}}